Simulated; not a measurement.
{"fragment": "CH3", "formula": "CH3", "covered_by": "CH2CHCH2*, 7 in the cell, or 4.4 a nm²", "face": "MnP-type RhSi(011)", "about": "Part of a network of reactions for the thermal atomic layer deposition of RhSi on itself. The slab was cut from the crystal at rev-vdW-DF2's lattice (a = 5.570, b = 3.107, c = 6.393 Å), and is 7.0 Å thick, with its lowest 50% of atoms held and Si outermost. In rev-vdW-DF2 it had the lowest surface energy of 38 endings of 9 low-index faces that aren't polar, each in its smallest cell, at chemical potentials midway between those of the film's equilibria with its two neighbouring solids. In rev-vdW-DF2's tests of this slab with Cl, CO and an adatom, a finer k-mesh than the energies' moved an energy of adsorption by up to 0.02 eV (1.2%), and more held layers by 0.05 eV (3.8%), where the percentages are of those energies' mean size. The film is taken to be this form of the crystal, though it may grow in another, or be amorphous.", "method": "Plane-wave PAW DFT in our DFT code. rev-vdW-DF2 made the structures and vibrations, from starts that learned potentials proposed, and r²SCAN+rVV10, optB88-vdW and RPBE are single points on those structures. optB88-vdW is close kin to rev-vdW-DF2, so their agreement shows little. RPBE has no dispersion, so it binds large fragments too weakly, to the slab and to each other. A star marks what is adsorbed. Energies are electronic, with no zero-point energy unless they say so. PET-MAD ran with D3 dispersion. The slab is Rh48Si48, with its lowest 48 atoms held, in a cell of 1.58 nm² by 25 Å, with a dipole correction. Its k-mesh is 2×2 shifted for structures and 2×2 shifted for energies, which are extrapolated from a Gaussian smearing of 0.2 eV. Each energy had a search for lower electronic states. rev-vdW-DF2's also tested for a magnet, and the other methods have spin only where it found one. In a bond or a structure the slab's atoms are marked (s) and the layer's (l), and z is from the slab's highest atom under the layer alone. Atoms count as bonded within 1.22 times the sum of their covalent radii plus 0.1 Å, and hollows of different stacking aren't told apart. Wavenumbers are with the slab held still, so by the reduced mass the stretch of a bond to one of its atoms is too low, by up to about half where that atom is much the lighter. The layer is held still too, so the stretch of a heavy atom's bond to one of its light atoms can be several times too low. The layer's copies are spectators, and whatever the equation names is added to them. Every structure has that same count, which stay whole on the slab but are arranged anew, and its energy is taken against the layer alone, as its own search arranged it, which needn't be the lowest way. What is added can squeeze the spectators into the rest of a small cell, which can cost more than on a wide face at this coverage. Only a metal atom that is added, bare or in a complex, may bond to spectators, and not if one of its ligands is their like. Any other bond to one counts as another species, and so as another step. Whether such a layer would form, or last at a process's temperature, isn't tested here.", "the_layer_alone_in_rev-vdW-DF2": {"copies_by_their_bonds": {"C to 1 Si": 4, "C to 1 Rh (×2); C to 1 Si": 2, "C to 1 Rh; C to 1 Si (×2)": 1}}, "known_errors": ["Against 9 binding energies of H, O and small molecules on Ru, Rh and Ir, derived from measurements, the mean absolute error was 0.33 eV (29% of the mean size) in rev-vdW-DF2, 0.49 (43%) in r²SCAN+rVV10, 0.33 (29%) in optB88-vdW and 0.29 (25%) in RPBE. In rev-vdW-DF2, all of them were too strong. RPBE's error is mostly that of NH₃ and two alkanes, which it binds too weakly or not at all. In rev-vdW-DF2, 7 differences between them of over 0.2 eV (0.61 on average) were 25% off, and 100% had the right sign. So rev-vdW-DF2 missed our pass mark (0.2 eV and 25%, with differences under 50% off and 85% right in sign). Trends between faces are barely tested. No measured case had a halogen, a precursor or a large ligand, or was on Mo or a compound.", "That check is of clean faces. Among spectators only two values were checked, water's binding among O on Ru and CO's barrier to burning among O on Rh (with 0.44 of a layer, against the measured 0.5), and the mean absolute error was 0.18 eV (20% of the mean size) in rev-vdW-DF2, 0.33 (37%) in r²SCAN+rVV10, 0.18 (21%) in optB88-vdW and 0.27 (30%) in RPBE. These are too few for a pass.", "A lower arrangement may exist. A fragment that is no step's reactant has seldom had such a start.", "Of 161 random states and tops on covered faces, a search twice as long from another seed found one lower by over 0.1 eV for 29 (18%), by 1.12 eV at most, and only a higher one for 25. It found one for 1 of the 2 that had none.", "In 14 random cases with no spin in the narrower cells, VASP's r²SCAN+rVV10 gave the saddles' heights over their two ends within 0.008 eV of this program's on average (1.0% of their mean size), and 0.04 eV at worst."], "search": "The learned potential PET-MAD relaxed 64 starts, and then 32 changes to the lowest. Some were set aside, as a spectator broke up (12 starts); it bonded to a spectator (6 starts); two spectators came within bonding distance (1 start). Another learned potential relaxed the lowest again. DFT relaxed 4 of the proposed structures.", "reaction": "CH3(g) → CH3*", "its_energy_eV": {"covered": {"rev-vdW-DF2": -1.95, "r²SCAN+rVV10": -1.88, "optB88-vdW": -2.06, "RPBE": -1.48, "range": "0.58 eV, 31% of their mean size (0.18 eV without RPBE)", "signs": "agree"}, "clean": {"rev-vdW-DF2": -2.63, "r²SCAN+rVV10": -2.59, "optB88-vdW": -2.62, "RPBE": -2.25}}, "rise_from_the_clean_face_eV": {"rev-vdW-DF2": 0.68, "r²SCAN+rVV10": 0.71, "optB88-vdW": 0.56, "RPBE": 0.77, "range": "0.21 eV, 31% of their mean size (0.15 eV without RPBE)", "signs": "agree"}, "in_rev-vdW-DF2": {"bonded": "C to 1 Si", "bonded_on_the_clean_face": "C to 1 Si", "bonds_to_the_slab_Å": {"C1–Si(s)": [1.91]}, "own_bonds_Å": {"C1–H2": 1.1, "C1–H3": 1.1, "C1–H4": 1.1}, "bader_charge_e": -0.65, "bader_charges_e": {"C1": -0.7, "H2": 0.02, "H3": 0.01, "H4": 0.02}, "work_function_eV": {"the_layer_alone": 4.34, "with_it": 4.38}, "to_the_nearest_spectators_Å": ["H3–H(l) 2.29", "C1–H(l) 2.50", "C1–H(l) 2.57"], "structure_Å": "C1 0.00 0.00 1.87; H2 0.77 -0.66 2.31; H3 -0.99 -0.35 2.21; H4 0.16 1.02 2.26; Si(s) 0.14 -0.09 -0.03; H(l) -2.69 -0.04 3.70; H(l) -1.90 1.60 1.59; H(l) -0.42 -2.53 2.11"}, "run_times": ["a search for a fragment's layers with the learned potential PET-MAD (208 atoms): 9,397 s on 16 vCPUs (AMD EPYC).", "anneals by molecular dynamics, and relaxations with a learned potential, and not DFT (152 atoms): 125 s on one shared H100.", "relaxations with a learned potential, and not DFT, 2 runs (152 to 156 atoms): 1 to 3 s each on one shared H100.", "rev-vdW-DF2 relaxation of a slab in our DFT code, 9 runs (152 to 156 atoms): 181 to 705 s each on 16 vCPUs (AMD EPYC, Intel Xeon).", "rev-vdW-DF2 single point on a slab in our DFT code, with a search for lower electronic states, 3 runs (152 to 156 atoms): 43 to 335 s each on 16 vCPUs (AMD EPYC).", "a search for a fragment's poses with the learned potential PET-MAD (100 atoms): 172 s on 16 vCPUs (AMD EPYC).", "a search for a fragment's poses among spectators with the learned potential PET-MAD (156 atoms): 747 s on 16 vCPUs (Intel Xeon).", "r²SCAN+rVV10 single point on a slab in our DFT code, with a search for lower electronic states, 2 runs (152 to 156 atoms): 252 to 268 s each on 16 vCPUs (AMD EPYC, Intel Xeon).", "optB88-vdW single point on a slab in our DFT code, with a search for lower electronic states, 2 runs (152 to 156 atoms): 65 to 68 s each on 16 vCPUs (AMD EPYC, Intel Xeon).", "RPBE single point on a slab in our DFT code, with a search for lower electronic states, 2 runs (152 to 156 atoms): 31 to 49 s each on 16 vCPUs (AMD EPYC).", "rev-vdW-DF2 force constants of an adsorbate by finite differences in our DFT code (156 atoms): 933 s on 16 vCPUs (Intel Xeon)."]}